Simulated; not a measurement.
{"formula": "NbCoSi", "space_group": "P4/nmm", "property": "optical response and colour of a metal", "method": {"name": "r²SCAN", "program": "dft", "known_error": "In our tests on 21 metals, its reflectance near 633 nm missed the measured one by 4 percentage points in the median, but by 19 to 28 in copper, TiN and AuAl₂, and in an earlier test by 38 in VN."}, "notes": ["The spectrum is that of independent particles, without local fields or spin–orbit coupling. The free electrons' damping isn't calculated, but taken as 0.1 eV. The transitions between bands are smeared by 0.1 eV, and their lifetimes, which would smooth peaks and dips, are left out.", "A reflectance is a flat surface's at normal incidence, and the colour is that of its mirror reflection in daylight. They and ε are means over polarisations. The film is free-standing and has that mean ε, and the sunlight is AM1.5G. The sphere is far smaller than the wavelength, and a value for a range is a mean over photon energy. The dip is the lowest clear local minimum from 390 to 750 nm, and its place is only rough.", "The lowest plasmon is taken as the first energy at which ε₁ rises through zero with an ε₂ under 2, or under 5 if that zero is sharp. The strongest peak of energy loss can lie far higher. Over 8 eV ε₁ often grazes zero, so the plasmon can be many eV wide, and another zero could have counted. Its energy hasn't been tested against measurement.", "The remaining notes are on the crystal's structure and ground state.", "r²SCAN puts the magnetic metals Cr, Fe and Co too low in energy beside many of their compounds, so one that has been made can seem unstable, most of all where that element is among its competing phases."], "caution": "The crystal's structure or ground state is in some doubt; see the notes after the results.", "structure": {"origin_choice": 2, "cell": {"a": 3.596, "c": 6.198}, "sites": [["Nb", "2c", 0.25, 0.25, 0.3411], ["Co", "2a", 0.75, 0.25, 0], ["Si", "2c", 0.25, 0.25, 0.7728]], "relaxed_in": "r²SCAN", "starting_structure": "a calculated one from the Alexandria database"}, "values": {"unscreened_plasma_energy_of_free_electrons_eV": 2.75, "least_unscreened_plasma_energy_over_polarisations_eV": 2.47, "polarisation_of_plasmon_and_onset": "across c", "lowest_plasmon_eV": 20.93, "interband_onset_eV": null, "reflectance_percent": {"450 nm": 49, "550 nm": 51, "633 nm": 55, "650 nm": 55}, "permittivity_at_633_nm": {"ε1": 1.3, "ε2": 23}, "dip_in_reflectance": {"wavelength_nm": 420, "reflectance_percent": 48}, "interband_ε2": {"0.5 eV": 36, "0.75 eV": 40, "1 eV": 41, "1.25 eV": 38, "1.5 eV": 37, "2 eV": 22, "3 eV": 16, "5 eV": 9.0}, "colour_CIELAB": {"L*": 77, "a*": 2, "b*": 3, "C*": 3}, "sunlight_absorbed_by_an_opaque_piece_percent": 43, "daylight_through_a_10_nm_film_percent": 22, "width_of_hyperbolic_range_eV": 0.0, "absorption_of_a_small_sphere_in_water_um2_per_um3": {"400 to 700 nm": 13, "700 to 1350 nm": 3.8}, "mean_interband_ε2_from_800_to_2500_nm": 39}, "ground_state": {"method": "r²SCAN", "program": "dft", "energy_above_hull_meV_per_atom": 45, "magnetic_order": "none"}, "notes_on_the_results": {"notes": ["The free electrons' plasma energy is 2.75 eV (2.9 across c and 2.5 along c). The plasmon is given for light polarised across c, where the crystal conducts best. That polarisation's ε₁ first rises through zero at 0.49 eV, but with an ε₂ of 47 that is too damped to count as a plasmon. The lowest zero that is sharp, or has little loss, is the plasmon at 20.93 eV.", "Up to 8 eV, the mean ε₂ of the transitions between bands has local peaks of 45 at 0.9 eV and 9.8 at 6.0 eV. For light polarised across c, the ε₂ of the transitions between bands is already over 1 at 0.3 eV, the lowest energy that is looked at, so no onset is given. A clear window, in which it stays under 1 just above the plasmon, is looked for only where the plasmon lies under 5 eV.", "The absorption of a small sphere of it in water has no strong, clear peak between 0.5 and 5 eV, but rises to 50 μm² per μm³ by 5 eV. The sphere's plasmon needs ε₁ near −3.5 and a small ε₂.", "From 6.01 eV to 7.15 eV, ε₁ is negative for one polarisation and positive for another, and that is the widest of several such stretches. But to count as hyperbolic it has to be larger in size than ε₂ in both, and no such range is 0.05 eV wide. Within that stretch it comes nearest at 6.74 eV, where ε is −1.6 + 6.6i across c and 1.4 + 5.6i along c.", "The remaining notes are on the crystal's structure and ground state.", "The crystal lies 45 meV per atom above another structure of this formula, one from the Materials Project in space group Pnma."]}, "run_times": {"this_property": ["r²SCAN single point with independent-particle optics (6 atoms, 720 k-points, 180-point k-mesh for the optics, 81 bands, k·p interpolation between the k-points): 53 s on 4 vCPUs (Intel Xeon)."]}}